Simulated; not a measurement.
{"formula": "Ir2SnGe", "space_group": "Pmmn", "property": "electric field gradients and quadrupole couplings", "method": {"name": "r²SCAN", "program": "dft", "known_error": "These runs use's own PAW data, which differ from the ground state's."}, "notes": ["The gradients are for atoms at rest. Vzz is the tensor's principal value of largest size. A coupling is the size of eQVzz/h, for the isotope's tabulated quadrupole moment Q (Stone, IAEA, INDC(NDS)-0833, 2021).", "Spin–orbit coupling is left out, which can move the gradients at and beside Ir and Sn. In our tests it moved some heavy elements' by next to nothing, and Bi's in Bi₂Se₃ by over half."], "caution": "Some of these results are doubtful; see the notes after them.", "values": {"sites": {"Ir": {"Vzz_1e21_V_per_m2": -25.1, "asymmetry": 0.24, "Vzz_axis": "along b", "isotope": "191Ir", "quadrupole_coupling_size_MHz": 495, "highest_NQR_line_MHz": 250}, "Sn": {"Vzz_1e21_V_per_m2": 8.44, "asymmetry": 0.96}, "Ge": {"Vzz_1e21_V_per_m2": 5.9, "asymmetry": 0.49, "isotope": "73Ge", "quadrupole_coupling_size_MHz": 27.9, "highest_NQR_line_MHz": 4.57}}}, "structure": {"origin_choice": 2, "cell": {"a": 3.84, "b": 5.647, "c": 6.466}, "sites": [["Ir", "4e", 0.25, 0.5012, 0.2112], ["Sn", "2a", 0.25, 0.25, 0.5758], ["Ge", "2b", 0.25, 0.75, 0.8939]], "relaxed_in": "r²SCAN", "starting_structure": "a calculated one from the Open Quantum Materials Database"}, "ground_state": {"method": "r²SCAN", "program": "dft", "energy_above_hull_meV_per_atom": 8, "magnetic_order": "none"}, "notes_on_the_results": {"notes": ["By Löwdin's projections in the DFT code, Ir's d orbitals hold 8.17 electrons, and dxy + dx²−y² − (dxz + dyz)/2 − dz² is +0.14, with z along the axis of Vzz. These counts move charge from anions to cations, so they compare only between sites with like neighbours, and to about 0.03 electron. A positive imbalance makes Vzz more positive, but uneven p orbitals, which aren't counted, often outweigh it.", "The gradient at Ir is less sure than the known error says.", "At Sn and Ge, a coarser mesh of k-points may change the gradient by up to a quarter, or by 0.04 × 10²¹ V/m² where it is small.", "Where the asymmetry is near 1, Vzz's sign and axis say little.", "The remaining notes are on the crystal's structure and ground state.", "The crystal's relaxation began in space group P2_1/m with 8 atoms in the primitive cell, and ended within 0.03 Å of the higher symmetry of space group Pmmn.", "The crystal lies 8 meV per atom above another structure of this formula, one built by analogy with a form of Rh₂SnGe, in space group P2_1/c."]}, "run_times": {"this_property": ["r²SCAN single point with electric field gradients (8 atoms, 2,700 k-points): 86 s on 16 vCPUs (Intel Xeon).", "r²SCAN single point with electric field gradients on a coarser k-mesh as a check (8 atoms, 1,320 k-points): 70 s on 4 vCPUs (Intel Xeon).", "r²SCAN single point (8 atoms, 648 k-points): 14 s on 16 vCPUs (AMD EPYC).", "Together these used 31 vCPU-minutes."]}}